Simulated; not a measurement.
{"formula": "C5H9NO6P2S", "space_group": "P-1", "property": "refractive index and optical absorption", "method": {"name": "r²SCAN+rVV10 by independent particles, moved to HSE06's gap, without excitons, local fields, phonons or spin–orbit coupling", "program": "dft", "known_error": "In our tests on three crystals of molecules or rare-gas atoms the refractive index was 6 to 9% too high, partly because their relaxed cells are denser than the measured ones."}, "notes": ["Local fields, which are strong in a molecule or a molecular ion, would lower the index most along its bonds, and can halve the birefringence, though they hardly changed a carbonate's.", "The onsets rest on HSE06's gap, which is too narrow in such crystals, and leave out excitons, which lower a real edge and so take back much of that error, or reverse it. In our two tests, that gap lay 0.3 and 0.4 eV above the measured edge of absorption.", "Coordinates of k are in the reciprocal axes of the conventional cell.", "The remaining notes are on the crystal's structure and ground state.", "In a crystal of molecules, the gap in r²SCAN+rVV10 was typically 35 to 45% narrower than by G₀W₀ in our tests."], "structure": {"cell": {"a": 7.158, "b": 8.345, "c": 8.826, "alpha": 109.44, "beta": 107.33, "gamma": 97.45}, "sites": [["C", "2i", 0.0805, 0.1894, 0.3929], ["C", "2i", 0.1749, 0.1522, 0.2607], ["C", "2i", 0.2267, 0.3179, 0.5741], ["C", "2i", 0.2666, 0.9829, 0.0478], ["C", "2i", 0.3321, 0.1428, 0.0483], ["H", "2i", 0.0151, 0.0644, 0.3942], ["H", "2i", 0.0442, 0.7526, 0.6476], ["H", "2i", 0.108, 0.8823, 0.1833], ["H", "2i", 0.2381, 0.6599, 0.4096], ["H", "2i", 0.2707, 0.8563, 0.9642], ["H", "2i", 0.2925, 0.4395, 0.566], ["H", "2i", 0.3106, 0.5877, 0.9723], ["H", "2i", 0.3854, 0.9503, 0.5695], ["H", "2i", 0.3968, 0.1753, 0.9632], ["P", "2i", 0.0896, 0.3853, 0.7188], ["P", "2i", 0.4404, 0.2375, 0.6645], ["O", "2i", 0.0471, 0.2532, 0.7909], ["O", "2i", 0.1046, 0.5811, 0.3929], ["O", "2i", 0.2141, 0.5729, 0.8537], ["O", "2i", 0.3451, 0.0471, 0.646], ["O", "2i", 0.4334, 0.781, 0.4494], ["O", "2i", 0.4574, 0.6406, 0.15], ["N", "2i", 0.1797, 0.9919, 0.1685], ["S", "2i", 0.2799, 0.3026, 0.1991]], "relaxed_in": "r²SCAN+rVV10", "starting_structure": "a measured one from the Crystallography Open Database"}, "values": {"refractive_index_at_long_wavelengths": 1.72, "electronic_permittivity": 2.96, "refractive_index_at_589_nm": 1.75, "refractive_index_at_589_nm_by_polarisation": {"at 43° from a": 1.62, "nearly perpendicular to the ac plane": 1.8, "at 26° from c": 1.82}, "birefringence_at_long_wavelengths": 0.178, "birefringence_at_589_nm": 0.199, "abbe_number": 38, "onset_of_direct_absorption_at_1_per_μm_eV": 4.89, "onset_above_band_gap_eV": 0.06, "onset_of_direct_absorption_at_10_per_μm_eV": 4.89, "direct_absorption_at_589_nm_per_μm": 0, "efficiency_of_an_ideal_solar_cell_0.5_μm_thick_by_direct_absorption_percent": 0.0}, "ground_state": {"method": "r²SCAN+rVV10", "program": "dft", "energy_above_hull_meV_per_atom": 131, "magnetic_order": "none"}, "notes_on_the_results": {"notes": ["Every transition is moved up by 0.86 eV, which makes the least direct gap 4.89 eV, as in HSE06. The band gap in HSE06 is 4.83 eV, and without phonons nothing is absorbed between the two.", "The transition across r²SCAN+rVV10's least direct gap, at the zone-boundary point k = (0.5, 0, 0), is weak: its Kane energy 2|p|²/m is 0.81 eV, as a mean over polarisations. The first transition at that point whose mean Kane energy is 1 eV or more lies 1.60 eV higher. But absorption is strong just above that gap, so the transition across the least direct gap doesn't describe the edge.", "Some polarisation reaches 1 per μm at 4.89 eV, and at 5.59 eV all of them do, a spread of 0.69 eV. The first polarisation lies at 30° from c and the last at 33° from a, 75° apart. In between, the strongest absorption falls back to 1.4 per μm, at 5.20 eV.", "Up to 12 eV, the mean ε₂, smoothed by 0.1 eV, has peaks of 1.6 at 5.0 eV, 1.3 at 5.4 eV, 3.4 at 6.7 eV and 2.9 at 10.1 eV."]}, "run_times": {"this_property": ["HSE06 single point with band energies (48 atoms, 18 k-points, bands at 7 k-points): 38 s on 16 vCPUs (AMD EPYC).", "r²SCAN+rVV10 single point with independent-particle optics (48 atoms, 36 k-points, 200 bands, k·p interpolation between the k-points): 29 s on 16 vCPUs (AMD EPYC).", "r²SCAN+rVV10 single point with independent-particle optics (48 atoms, 36 k-points, 1 k-point for the optics, 72 empty bands): 29 s on 16 vCPUs (AMD EPYC).", "Together these used 26 vCPU-minutes."]}}